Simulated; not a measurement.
{"formula": "Rb2YPuO6", "space_group": "Fm-3m", "property": "refractive index and optical absorption", "method": {"name": "r²SCAN by independent particles, moved to HSE06's gap, without excitons, local fields, phonons or spin–orbit coupling", "program": "dft", "known_error": "We have no test on magnets, and in our tests on 54 other crystals with direct gaps over 1.2 eV, it missed the refractive index measured below the gap by 3% on average."}, "notes": ["In a magnet one shift for all transitions is crude, and those within an ion's own shell, which colour many such crystals, are missing. Its magnetic order, with its orbitals, has less symmetry than the given structure, and so adds to any difference between polarisations. Domains, or warmth, would average that part out. With Pu, spin–orbit coupling could lower the edge by anything from almost nothing to about 1.2 eV, and no value from this spectrum is corrected for that. If p, d or f levels of Pu form a band edge, spin–orbit coupling mixes them, which can brighten a weak or forbidden transition, though not one that parity forbids. r²SCAN misplaces the f levels of Pu, so the transitions from or to them are unreliable.", "Spin–orbit coupling, which is left out, splits a partly filled f shell, and may change the gap and this spectrum markedly.", "The onsets share the error of HSE06's gap. We have no test on such magnets, and in our tests on four magnetic dioxides of actinides HSE06 missed the measured gap by 0.3 eV on average.", "The remaining notes are on the crystal's structure and ground state.", "A partly filled 5f shell has several states in r²SCAN, and a calculation can end in one that is up to 0.1 eV per atom above the lowest, with another gap and another ranking of the magnetic orders.", "r²SCAN puts the filled 5f levels of plutonium too high and the empty ones too low, so the real gap may be much wider than r²SCAN's, as it was by 1.5 to 2 eV in our tests of three dioxides.", "With spin–orbit coupling a gap in r²SCAN is usually too narrow, so it needn't be nearer the real one than the gap without.", "r²SCAN can choose the wrong magnetic order, or give one to a crystal that really has none."], "caution": "Some of these results are doubtful; see the notes after them.", "structure": {"cell": {"a": 8.568}, "sites": [["Rb", "8c", 0.25, 0.25, 0.25], ["Y", "4a", 0, 0, 0], ["Pu", "4b", 0.5, 0.5, 0.5], ["O", "24e", 0.2653, 0, 0]], "relaxed_in": "r²SCAN", "starting_structure": "a calculated one from the Alexandria database"}, "values": {"refractive_index_at_long_wavelengths": 2.15, "electronic_permittivity": 4.64, "refractive_index_at_589_nm": 2.3, "abbe_number": 8.5, "onset_of_direct_absorption_at_1_per_μm_eV": 3.11, "onset_above_band_gap_eV": 0.03, "onset_of_direct_absorption_at_10_per_μm_eV": 3.13, "direct_absorption_at_589_nm_per_μm": 0, "efficiency_of_an_ideal_solar_cell_0.5_μm_thick_by_direct_absorption_percent": 3.3}, "ground_state": {"method": "r²SCAN", "program": "dft", "energy_above_hull_meV_per_atom": 0, "magnetic_order": "antiferromagnetic"}, "notes_on_the_results": {"notes": ["Every transition is moved up by 1.03 eV, which makes the least direct gap 3.11 eV, as in HSE06. The band gap in HSE06 is 3.09 eV, and without phonons nothing is absorbed between the two.", "The transition across r²SCAN's least direct gap is weak: its Kane energy 2|p|²/m is 0.06 eV, as a mean over polarisations. Several states lie at each end, and the Kane energy is summed over those at one end. The first transition at that point whose mean Kane energy is 1 eV or more lies 2.68 eV higher. But absorption is strong just above that gap, so the transition across the least direct gap doesn't describe the edge.", "Up to 10 eV, the mean ε₂, smoothed by 0.1 eV, has 6 peaks, of which the lowest in energy and the most prominent are 5.2 at 3.4 eV, 7.1 at 5.9 eV, 5.0 at 7.3 eV and 4.8 at 8.4 eV.", "Sunlight (AM1.5G) offers 1.4 mA/cm² above the band gap of 3.09 eV, of which a film 500 nm thick on a mirror, with no reflection at its front, absorbs 1.3. With only the radiative loss of a perfect absorber with that gap, a film's efficiency would be 3.3%.", "The order of its spins splits polarisations that the given structure makes alike, so the spread of the onsets is unsure, and the birefringence may owe something to that order.", "The remaining notes are on the crystal's structure and ground state.", "The ground state's moments on plutonium are the spins alone, without the orbital moments that spin–orbit coupling brings. The real moments on plutonium, and their order, may be quite different, or they may vanish."]}, "run_times": {"this_property": ["HSE06 single point with band energies, 2 runs (20 atoms, 25 k-points, bands at 6 k-points, spin-polarised): 3.6 to 3.8 min each on 16 vCPUs (AMD EPYC).", "PBEsol+U single point, 2 runs (20 atoms, 16 k-points, spin-polarised): 11 to 14 s each on 4 vCPUs (Intel Xeon).", "PBEsol+U search for the lowest filling of the orbitals (20 atoms, 16 k-points, spin-polarised, light settings): 34 s on 4 vCPUs (Intel Xeon).", "r²SCAN single point with independent-particle optics, 2 runs (20 atoms, 108 k-points, spin-polarised): 36 s (1 k-point for the optics, 64 empty bands) and 4.0 min (99 empty bands, k·p interpolation between the k-points) on 16 vCPUs.", "Together these used 3.3 vCPU-hours."]}}